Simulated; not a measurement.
{"formula": "YAu", "space_group": "Pnma", "property": "Mössbauer parameters", "of": {"nucleus": "197Au"}, "method": {"name": "r²SCAN", "program": "dft", "known_error": "Those of linear gold(I) were 11 to 38% too small, and those of square-planar gold(III) up to 1.9 mm/s off, most of all where the measured one is near zero."}, "notes": ["Spin–orbit coupling is left out, which can move the gradients at and beside Au. In our tests it moved some heavy elements' by next to nothing, and Bi's in Bi₂Se₃ by over half.", "Where the asymmetry is near 1, the signs and Vzz's axis say little.", "The line was fitted to shifts from −1.47 to +2.45 mm/s, so one outside that range may be further off."], "values": {"sites": {"Au": {"isomer_shift_mm_per_s": null, "quadrupole_splitting_mm_per_s": 2.1, "Vzz_1e21_V_per_m2": 17.9, "asymmetry": 0.81, "Vzz_axis": "at 82° to its shortest bond (to Y)"}}}, "structure": {"cell": {"a": 7.189, "b": 4.7, "c": 5.638}, "sites": [["Y", "4c", 0.1872, 0.25, 0.1509], ["Au", "4c", 0.0397, 0.25, 0.6558]], "relaxed_in": "r²SCAN", "starting_structure": "a calculated one from the Alexandria database"}, "ground_state": {"method": "r²SCAN", "program": "dft", "energy_above_hull_meV_per_atom": 10, "magnetic_order": "none"}, "notes_on_the_results": {"notes": ["The parameters are for atoms at rest. Velocities are for the γ ray of 77.3 keV. The splitting has the sign of eQVzz, for the ground level's tabulated quadrupole moment Q of +547 mb (Stone, IAEA, INDC(NDS)-0833, 2021).", "At Au the isomer shift comes out as +6.48 mm/s.", "By Löwdin's projections in the DFT code, Au's d orbitals hold 9.58 electrons, and dxy + dx²−y² − (dxz + dyz)/2 − dz² is −0.02, with z along the axis of Vzz. These counts move charge from anions to cations, so they compare only between sites with like neighbours, and to about 0.03 electron. A positive imbalance makes Vzz more positive, but uneven p orbitals, which aren't counted, often outweigh it.", "The isomer shift is against a source in Pt, from the density at the nucleus by a straight line that is fitted to the measured shifts of 12 sites. It misses those by nearly a fifth of their range, so the shift isn't given as a value.", "The remaining notes are on the crystal's structure and ground state.", "The crystal lies 10 meV per atom above another structure of this formula, one from the Materials Project in space group Cmcm."]}, "run_times": {"this_property": ["r²SCAN single point with electric field gradients (8 atoms, 2,080 k-points): 71 s on 4 vCPUs (Intel Xeon).", "r²SCAN single point with electric field gradients on a coarser k-mesh as a check (8 atoms, 960 k-points): 44 s on 4 vCPUs (Intel Xeon).", "r²SCAN single point (8 atoms, 480 k-points): 64 s on 4 vCPUs (Intel Xeon).", "Together these used 12 vCPU-minutes."]}}